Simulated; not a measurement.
{"formula": "Sc2Ta4C3P3", "space_group": "C2/c", "property": "Bader charges", "method": {"name": "r²SCAN, with Bader's analysis of the density", "program": "our DFT code", "known_error": "In our tests on over 100 crystals, our DFT code's and VASP's mean charges of an element differed by 0.01 e in the median, and by about 0.3 e at most, in perchlorates, where our DFT code's match a calculation with all the electrons."}, "notes": ["A Bader charge is not an oxidation state: in a salt it's usually smaller, and in an alloy it also counts how the atoms share the space.", "Our own script averages the atoms' charges, and gives any maximum of the density on a bond between two like atoms of a non-metal or metalloid to those atoms.", "Electrons between the atoms, as in an electride, count as an atom's unless the density has a maximum there.", "The values leave out spin–orbit coupling."], "structure": {"cell": {"a": 9.938, "b": 5.746, "c": 12.138, "beta": 105.86}, "sites": [["Sc", "8f", 0.045, 0.081, 0.8932], ["Ta", "8f", 0.1163, 0.4115, 0.0998], ["Ta", "8f", 0.2193, 0.419, 0.4002], ["C", "4c", 0.25, 0.25, 0], ["C", "8f", 0.0855, 0.2564, 0.5], ["P", "4e", 0, 0.576, 0.25], ["P", "8f", 0.1705, 0.0869, 0.2507]], "relaxed_in": "r²SCAN", "starting_structure": "a calculated one from the Open Quantum Materials Database"}, "values": {"mean_charges_e": {"Sc": 1.63, "Ta": 1.74, "C": -2.0, "P": -1.42}, "mean_basin_volumes_Å3": {"Sc": 9.2, "Ta": 12.4, "C": 13.2, "P": 19.7}}, "ground_state": {"method": "r²SCAN", "program": "our DFT code", "energy_above_hull_meV_per_atom": 96, "magnetic_order": "none"}, "run_times": {"this_property": ["Our DFT code, r²SCAN single point with Bader charges (24 atoms, 288 k-points): 26 s on 16 vCPUs (AMD EPYC)."]}}